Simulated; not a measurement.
{"formula": "Er4NiGa12", "space_group": "Im-3m", "property": "orbital make-up of the electronic states", "method": {"name": "r²SCAN, with Löwdin's projections of the states", "program": "our DFT code", "known_error": "In our tests on 61 crystals, our DFT code and VASP agreed within 0.05 eV on a centre and 1 point on a share nine times in ten, but another choice of orbitals often changes a share by 10 to 60% of itself, and typically moves a centre by 0.1 eV, or by 0.3 for an early metal's d and 0.7 for a metal's p."}, "notes": ["Our DFT code projects the states on free atoms' orbitals, made orthogonal by Löwdin's method, and our own script averages over energy, so counts and shares are approximate.", "A shell's centre is the mean energy of the middle 80% of its filled states, over all its element's atoms, and its marks are the means around their 10% and 90% points. Its count includes its share of the bonds, so a formally empty shell has one too.", "Energies are from the Fermi level, and states are counted down to −12 eV, or −17 for Er 5d, Ga 4s and Ga 4p. A shell may have gaps between its marks, so its centre is a mean and needn't be a level. Weight in a distant band can pull a mark far out, and the centre too.", "Densities of states are of both spins, and are converged to about 5%, except beside narrow peaks and in dips. Those at the Fermi level are averaged over about 0.1 eV, so beside a steep edge they take in its tail.", "The rest of the states lies in shells that aren't named, such as most elements' outer s, or in no orbital, as between the atoms. Most metals' empty p shells aren't projected on, so their neighbours' counts and shares take in part of that weight.", "The d shell of Er is wide enough to take in part of the neighbours' states, so its weight in the filled states and at the Fermi level can be too high.", "The remaining notes are on the crystal's structure and ground state.", "Er is calculated as trivalent, with its 4f electrons held in the core, so their moment and levels are left out. Its PAW file is pslibrary's, regenerated with an added f projector that was set by agreement with VASP."], "structure": {"cell": {"a": 8.453}, "sites": [["Er", "8c", 0.25, 0.25, 0.25], ["Ni", "2a", 0, 0, 0], ["Ga", "12d", 0.25, 0, 0.5], ["Ga", "12e", 0.2877, 0, 0]], "relaxed_in": "r²SCAN", "starting_structure": "a calculated one from the Materials Project"}, "values": {"filled_shells": {"Er 5d": {"electrons_per_atom": 2.4, "centre_eV": -2.97, "lower_mark_eV": -7.2, "upper_mark_eV": -0.7}, "Ni 3d": {"electrons_per_atom": 8.9, "centre_eV": -2.42, "lower_mark_eV": -3.6, "upper_mark_eV": -1.4}, "Ga 4s": {"electrons_per_atom": 1.1, "centre_eV": -6.53, "lower_mark_eV": -10.0, "upper_mark_eV": -2.4}, "Ga 4p": {"electrons_per_atom": 2.0, "centre_eV": -3.62, "lower_mark_eV": -8.4, "upper_mark_eV": -1.0}}, "states_at_the_fermi_level_per_eV_per_atom": 0.16, "mean_states_per_eV_per_atom_in_ranges_from_the_fermi_level": {"−1.5 to 0 eV": 0.37, "−0.3 to 0 eV": 0.2, "0 to 0.3 eV": 0.26, "0 to 1.5 eV": 0.35}, "shares_at_the_fermi_level_percent": {"Ga 4p": 41, "Er 5d": 27, "Ga 4s": 22, "Ni 3d": 6, "the rest": 4}, "states_at_the_fermi_level_per_eV_per_atom_of_its_element": {"Er 5d": 0.19, "Ni 3d": 0.17, "Ga 4s": 0.051, "Ga 4p": 0.096}}, "ground_state": {"method": "r²SCAN", "program": "our DFT code", "energy_above_hull_meV_per_atom": 3, "magnetic_order_without_4f_moments": "none"}, "notes_on_the_results": {"notes": ["Within 1.5 eV of the Fermi level the density of states, per eV and atom and averaged over about 0.1 eV, is highest (0.57) at −1.20 eV. Within 1.5 eV of the Fermi level it is lowest (0.14) at −0.05 eV."]}, "run_times": {"this_property": ["Our DFT code, r²SCAN single point with density of states (17 atoms, 6×6×6 k-mesh, 11×11×11 k-mesh for the density of states): 25 s on 16 vCPUs (AMD EPYC)."]}}